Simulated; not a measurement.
{"formula": "MgH4C4O6", "space_group": "C2/c", "property": "Bader charges", "method": {"name": "r²SCAN, with Bader's analysis of the density", "program": "our DFT code", "known_error": "In our tests on over 100 crystals, our DFT code's and VASP's mean charges of an element differed by 0.01 e in the median, and by about 0.3 e at most, in perchlorates, where our DFT code's match a calculation with all the electrons."}, "notes": ["Sites are numbered by element in the order of the structure's list, and are given only where an element's atoms differ by 0.05 e or more.", "A Bader charge is not an oxidation state: in a salt it's usually smaller, and in an alloy it also counts how the atoms share the space.", "Our own script averages the atoms' charges, and gives any maximum of the density on a bond between two like atoms of a non-metal or metalloid to those atoms.", "The remaining notes are on the crystal's structure and ground state.", "The gap in r²SCAN is typically 20 to 30% too narrow, by our tests."], "values": {"mean_charges_e": {"Mg": 1.78, "H": 0.37, "C": 1.14, "O": -1.3}, "charges_of_unlike_sites_e": {"H1": 0.66, "H2": 0.08, "C1": 0.52, "C2": 1.76, "O1": -1.25, "O2": -1.34, "O3": -1.32}, "mean_basin_volumes_Å3": {"Mg": 4.6, "H": 4.2, "C": 5.6, "O": 16.0}}, "structure": {"cell": {"a": 6.774, "b": 9.36, "c": 9.437, "beta": 108.1}, "sites": [["Mg", "4e", 0, 0.1434, 0.25], ["H", "8f", 0.0956, 0.1609, 0.5556], ["H", "8f", 0.0722, 0.3534, 0.9248], ["C", "8f", 0.1538, 0.283, 0.0166], ["C", "8f", 0.2271, 0.3695, 0.1608], ["O", "8f", 0.0215, 0.1733, 0.0372], ["O", "8f", 0.2123, 0.0061, 0.8457], ["O", "8f", 0.2242, 0.3047, 0.2782]], "relaxed_in": "r²SCAN", "starting_structure": "a measured one from the Crystallography Open Database"}, "ground_state": {"method": "r²SCAN", "program": "our DFT code", "energy_above_hull_meV_per_atom": 137, "magnetic_order": "none"}, "run_times": {"this_property": ["Our DFT code, r²SCAN single point with Bader charges (30 atoms, 147 k-points): 11 s on 16 vCPUs (AMD EPYC)."]}}